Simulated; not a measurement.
{"formula": "PtO2", "space_group": "Cmce", "property": "refractive index and optical absorption", "method": {"name": "r²SCAN+rVV10 by independent particles, moved to HSE06's gap, without excitons, local fields, phonons or spin–orbit coupling", "program": "dft", "known_error": "In our tests on 54 crystals with direct gaps over 1.2 eV, it missed the refractive index measured below the gap by 3% on average, while Abbe numbers were about a quarter too high, and absorption near the edge was often only half the measured."}, "notes": ["Local fields would lower the index and the absorption most for light polarised perpendicular to its layers. In our tests on four layered semiconductors, that index less the one within the layers was 0.2 to 0.6 too high, so a large birefringence may be half the real one, and a small one many times too small or of the wrong sign. If p, d or f levels of Pt form a band edge, spin–orbit coupling mixes them, which can brighten a weak or forbidden transition, though not one that parity forbids, and can shrink the spread between polarisations.", "If this gap lies between the filled and the empty d levels of Pt, excitations within that shell can absorb light far below it.", "The onsets share the error of HSE06's gap. We have no test on such crystals, and in our tests on nine compounds of Pd, Pt or Ir without moments, none an oxide, fluoride or chloride, HSE06 missed the measured gap by 0.3 eV on average, either way.", "Coordinates of k are in the reciprocal axes of the conventional cell.", "The remaining notes are on the crystal's structure and ground state.", "In our tests on compounds of Rh, Ir, Pd, Pt or Au with oxygen or a halogen, the gap in r²SCAN+rVV10 was typically 30 to 50% narrower than HSE06's, which may itself be too wide."], "caution": "The crystal's structure or ground state is in some doubt; see the notes after the results.", "values": {"refractive_index_at_long_wavelengths": 2.6, "electronic_permittivity": 6.79, "refractive_index_at_589_nm": 2.74, "refractive_index_at_589_nm_by_polarisation": {"along a": 2.99, "along b": 2.93, "along c": 2.25}, "birefringence_at_long_wavelengths": 0.651, "birefringence_at_589_nm": 0.741, "abbe_number": 15, "onset_of_direct_absorption_at_1_per_μm_eV": 3.65, "onset_above_band_gap_eV": 0.55, "onset_of_direct_absorption_at_10_per_μm_eV": 3.85, "direct_absorption_at_589_nm_per_μm": 0, "efficiency_of_an_ideal_solar_cell_0.5_μm_thick_by_direct_absorption_percent": 0.8}, "structure": {"cell": {"a": 3.129, "b": 5.376, "c": 8.458}, "sites": [["Pt", "4a", 0, 0, 0], ["O", "8f", 0, 0.1656, 0.3895]], "relaxed_in": "r²SCAN+rVV10", "starting_structure": "a calculated one from the Alexandria database"}, "ground_state": {"method": "r²SCAN+rVV10", "program": "dft", "energy_above_hull_meV_per_atom": 83, "magnetic_order": "none"}, "notes_on_the_results": {"notes": ["Every transition is moved up by 1.31 eV, which makes the least direct gap 3.47 eV, as in HSE06. The band gap in HSE06 is 3.10 eV, and without phonons nothing is absorbed between the two.", "The transition across r²SCAN+rVV10's least direct gap, at a point near k = (0, 0.52, 0), is weak: its Kane energy 2|p|²/m is 0.11 eV, as a mean over polarisations (0.00 along a, 0.00 along b and 0.33 along c). The first transition at that point whose mean Kane energy is 1 eV or more lies 2.63 eV higher.", "Some polarisation reaches 1 per μm at 3.50 eV, and at 3.74 eV all of them do, a spread of 0.24 eV. By axis, it is first reached at 3.74 eV along a, 3.66 eV along b and 3.50 eV along c.", "Up to 10 eV, the mean ε₂, smoothed by 0.1 eV, has 5 peaks, of which the lowest in energy and the most prominent are 8.4 at 4.2 eV, 9.2 at 4.9 eV, 14 at 6.3 eV and 7.9 at 9.0 eV.", "Sunlight (AM1.5G) offers 1.3 mA/cm² above the band gap of 3.10 eV, of which a film 500 nm thick on a mirror, with no reflection at its front, absorbs 0.3 by direct transitions. With only the radiative loss of a perfect absorber with that gap, a film's efficiency would be 0.8%. With so indirect a gap a real film also absorbs with a phonon's help, as silicon does, and could be far more efficient.", "The remaining notes are on the crystal's structure and ground state.", "The crystal's relaxation moved far from the starting structure.", "The crystal's relaxation began in space group C2/c with 6 atoms in the primitive cell, and ended within 0.03 Å of the higher symmetry of space group Cmce.", "The crystal lies 83 meV per atom above another structure of this formula, a measured one (COD 1530633) in space group Pnnm."]}, "run_times": {"this_property": ["HSE06 single point with band energies (6 atoms, 192 k-points, bands at 10 k-points): 11 s on 16 vCPUs (AMD EPYC).", "r²SCAN+rVV10 single point with independent-particle optics (6 atoms, 252 k-points, 57 bands, k·p interpolation between the k-points): 18 s on 4 vCPUs (AMD EPYC).", "r²SCAN+rVV10 single point with independent-particle optics (6 atoms, 252 k-points, 1 k-point for the optics, 19 empty bands): 6 s on 4 vCPUs (AMD EPYC).", "Together these used 4.5 vCPU-minutes."]}}